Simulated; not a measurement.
{"material": "amorphous Ti₀.₇Si₀.₃O₂ on monolayer WS₂", "family": "amorphous insulators on monolayer channels", "design": {"channel": "WS2", "host": "Ti", "guest": "Si", "share": 0.3, "nitrogen": 0}, "what": "one periodic stack of amorphous Ti₀.₇Si₀.₃O₂ and monolayer WS₂, with two interfaces", "formula": "Ti28W12H8O84S24Si12", "method": "A stack is periodic, with one perfect trigonal prismatic sheet of 12 formula units between the two faces of a film of the insulator. The film was melted and quenched alone by the learned potential PET-MAD, with every mass set to 25 u, and four hydrogens on each face, which extra anions balance (two H₂O in an oxide). Restraints kept it within 21 Å, the anions apart, and each hydrogen on an anion near its face. That potential, with D3's dispersion, laid the sheet on the film and set the stack's height. Then r²SCAN+rVV10 relaxed its atoms for up to about eight steps at Γ, and r²SCAN at one other k-point lined up the sheet and the film's middle by the potentials at their atoms. The insulator's edges are medians over 6 cells of the glass alone, which PET-MAD quenched and r²SCAN relaxed. They are from PBE0 with 1/ε∞ of exact exchange, in one snapshot of PET-MAD's zero-point and 300 K vibrations. The sheet is cut from the 2H crystal, as r²SCAN+rVV10 relaxes that. Its edges are the free sheet's in HSE06, each moved as spin–orbit coupling moves r²SCAN's. The code is our DFT code, but for the crystal, the spin–orbit shifts and the glass's ε∞, which are VASP's.", "check_against_measurements": {"summary": "This method failed its check, against 20 barriers for holes by photoemission on MoS₂ and WS₂ of one or more layers. A change of insulator was 1.31 eV off (root mean square), where 0.5 was allowed and predicting no change gives 1.28. The values were 1.0 eV off, and the worst, one each of TiO₂ and ZnO, 2.5 eV. Three changes of channel on silica were 0.95 eV off, against 0.57. Six conduction edges by internal photoemission were from 0.4 eV too low to 1.4 eV too high. These figures are from before hydrogen was tethered to the anions in the melt. The channel's gap, which the barrier for electrons subtracts, is unchecked, as are the density, the permittivity and the bonds.", "properties": {}}, "caveats": ["The barriers rest on the dipoles of the film's faces, which the potential and the assumed amount of hydrogen set, and the standard errors leave that out. The potential feels no long-range field, and nothing keeps a film unpolarised. So a stack's barriers are for the film's middle, between faces whose own can differ by 2 eV. An insulator that is grown on a sheet may meet it quite differently, and its screening of the sheet's gap isn't included.", "A stack has a gap if r²SCAN gives it over 0.3 eV at its one k-point. The others are averaged in, and the mean is unsound if they are the majority.", "By our own rule, a cell is partly crystallised if its cations' strongest Bragg peak is over half a perfect crystal's. Glassy ones have 0.15 to 0.4 of it, and some lie between.", "The hybrid's gaps of these glasses can miss those of real films by about 2 eV either way. Silica's is 9.9 eV against a measured 8.9 (Afanas'ev and Stesmans, 2000).", "The quick quench leaves defects in some films, such as molecules of water, or silicon with under four anions."], "this_stack": {"electron_barrier_ev": 1.3, "hole_barrier_ev": 2.512, "r2scan_gap_at_one_k_point_ev": 2.07}, "mean_of_all_stacks": {"electron_barrier_ev": 0.587, "hole_barrier_ev": 3.224, "percent_with_a_gap": 100.0}, "partly_crystallised": false, "strongest_bragg_peak_of_the_cations": 0.227, "closest_pair_across_without_hydrogen": {"atoms": "S–O", "angstrom": 3.13}, "hydrogens_on_no_anion": 0, "oxygens_with_two_or_more_hydrogens": 0, "silicons_with_under_four_anions": 0, "quench_ps": 14.7, "structure_from_learned_potential": {"lattice_angstrom": [[10.97, 0.0, 0.0], [-5.485, 9.5, 0.0], [0.0, 0.0, 27.129]], "sites_fractional": [["W", 0.1942, 0.6681, 0.0533], ["S", 0.8608, 0.3346, 0.9953], ["S", 0.8606, 0.3347, 0.1107], ["W", 0.36, 0.0012, 0.0528], ["S", 0.0282, 0.6682, 0.9959], ["S", 0.0271, 0.6686, 0.1108], ["W", 0.1938, 0.168, 0.0529], ["S", 0.8606, 0.8342, 0.9951], ["S", 0.8615, 0.8346, 0.1095], ["W", 0.36, 0.5013, 0.0532], ["S", 0.027, 0.168, 0.9953], ["S", 0.0268, 0.1676, 0.1105], ["W", 0.527, 0.8352, 0.0531], ["S", 0.1939, 0.5016, 0.9956], ["S", 0.1941, 0.5014, 0.1109], ["W", 0.527, 0.3341, 0.053], ["S", 0.194, 0.0017, 0.9951], ["S", 0.1939, 0.0019, 0.1105], ["W", 0.6936, 0.6679, 0.0526], ["S", 0.3613, 0.3355, 0.9954], ["S", 0.3609, 0.3351, 0.1105], ["W", 0.8606, 0.0016, 0.0527], ["S", 0.5263, 0.6687, 0.996], ["S", 0.5273, 0.6682, 0.1102], ["W", 0.6943, 0.1681, 0.053], ["S", 0.3605, 0.8344, 0.9953], ["S", 0.361, 0.8355, 0.1107], ["W", 0.8615, 0.501, 0.0531], ["S", 0.5277, 0.1682, 0.9954], ["S", 0.5272, 0.1679, 0.1103], ["W", 0.0286, 0.8352, 0.0528], ["S", 0.6944, 0.5005, 0.9959], ["S", 0.6947, 0.5018, 0.1097], ["W", 0.0274, 0.3347, 0.0531], ["S", 0.6936, 0.0012, 0.9953], ["S", 0.694, 0.0015, 0.1104], ["O", 0.3529, 0.6289, 0.3436], ["O", 0.8344, 0.2807, 0.555], ["O", 0.6148, 0.1402, 0.6085], ["O", 0.865, 0.8504, 0.4093], ["Ti", 0.5259, 0.9408, 0.4462], ["Ti", 0.937, 0.7463, 0.389], ["O", 0.1291, 0.0113, 0.8044], ["O", 0.1703, 0.3942, 0.5344], ["Ti", 0.5008, 0.8381, 0.7143], ["O", 0.5844, 0.5355, 0.2095], ["Ti", 0.3893, 0.7269, 0.2861], ["O", 0.7997, 0.7456, 0.6349], ["Si", 0.773, 0.2761, 0.6097], ["Ti", 0.2116, 0.8997, 0.8095], ["Ti", 0.2675, 0.0757, 0.2711], ["O", 0.7931, 0.1375, 0.2223], ["Ti", 0.0069, 0.3017, 0.7196], ["O", 0.6021, 0.0233, 0.7014], ["Ti", 0.9857, 0.4994, 0.4348], ["O", 0.3384, 0.8914, 0.4495], ["O", 0.4171, 0.845, 0.5857], ["O", 0.8794, 0.543, 0.8974], ["Ti", 0.4305, 0.6015, 0.4002], ["O", 0.6007, 0.5826, 0.8997], ["O", 0.1506, 0.1322, 0.2945], ["Ti", 0.1041, 0.5069, 0.3095], ["O", 0.1254, 0.8455, 0.373], ["O", 0.0969, 0.2506, 0.766], ["O", 0.6592, 0.8387, 0.687], ["O", 0.9374, 0.9169, 0.5608], ["Ti", 0.4346, 0.0182, 0.5971], ["O", 0.911, 0.0915, 0.7114], ["O", 0.8305, 0.5743, 0.7962], ["Ti", 0.8334, 0.2223, 0.2825], ["O", 0.0938, 0.8632, 0.6655], ["O", 0.56, 0.5564, 0.378], ["O", 0.9364, 0.1684, 0.3192], ["Ti", 0.2703, 0.571, 0.683], ["O", 0.5882, 0.0609, 0.4999], ["O", 0.2702, 0.928, 0.7454], ["O", 0.1934, 0.1, 0.7088], ["Ti", 0.7794, 0.1804, 0.497], ["O", 0.3956, 0.214, 0.2317], ["O", 0.6654, 0.185, 0.3102], ["Ti", 0.7555, 0.7647, 0.5607], ["O", 0.3092, 0.6325, 0.8589], ["O", 0.7782, 0.9949, 0.6054], ["O", 0.6005, 0.6559, 0.8046], ["O", 0.4491, 0.6762, 0.2315], ["O", 0.8529, 0.3251, 0.4528], ["O", 0.75, 0.599, 0.5518], ["O", 0.5706, 0.7134, 0.5928], ["O", 0.5053, 0.9144, 0.2949], ["O", 0.5072, 0.7674, 0.4287], ["Si", 0.6528, 0.7123, 0.8606], ["Si", 0.248, 0.5197, 0.4951], ["Ti", 0.6055, 0.6431, 0.6615], ["O", 0.083, 0.7015, 0.806], ["O", 0.5092, 0.0202, 0.3846], ["O", 0.298, 0.119, 0.4134], ["Ti", 0.9816, 0.5416, 0.7554], ["Ti", 0.7586, 0.683, 0.7727], ["Si", 0.1085, 0.2361, 0.3237], ["O", 0.047, 0.1763, 0.5986], ["Si", 0.662, 0.4604, 0.586], ["O", 0.1377, 0.5227, 0.7358], ["O", 0.3061, 0.4725, 0.4465], ["O", 0.1797, 0.9123, 0.2387], ["Si", 0.6535, 0.5757, 0.3293], ["Ti", 0.0608, 0.0716, 0.753], ["O", 0.1703, 0.2663, 0.3782], ["O", 0.6056, 0.8255, 0.8751], ["O", 0.3758, 0.0531, 0.32], ["O", 0.4415, 0.6034, 0.7008], ["O", 0.0474, 0.0806, 0.4561], ["O", 0.5945, 0.4257, 0.3004], ["O", 0.3294, 0.7582, 0.6833], ["O", 0.209, 0.6788, 0.276], ["O", 0.742, 0.0333, 0.4379], ["O", 0.1416, 0.3735, 0.6661], ["O", 0.3246, 0.2631, 0.4952], ["Ti", 0.9367, 0.6817, 0.8541], ["O", 0.8227, 0.766, 0.8523], ["Ti", 0.759, 0.0397, 0.6701], ["O", 0.7145, 0.8232, 0.2078], ["O", 0.6313, 0.6815, 0.2923], ["O", 0.9423, 0.6007, 0.7007], ["O", 0.3254, 0.302, 0.5903], ["Si", 0.236, 0.9809, 0.6932], ["Ti", 0.1948, 0.3509, 0.5978], ["O", 0.9216, 0.6219, 0.4359], ["Ti", 0.5664, 0.3731, 0.2364], ["Si", 0.5967, 0.6767, 0.2336], ["O", 0.9379, 0.4097, 0.2766], ["O", 0.556, 0.3374, 0.5494], ["Ti", 0.9152, 0.7487, 0.6831], ["Si", 0.4202, 0.7015, 0.5775], ["O", 0.5732, 0.4881, 0.6284], ["Ti", 0.8466, 0.9571, 0.4587], ["O", 0.8906, 0.3513, 0.7539], ["O", 0.0976, 0.8407, 0.8821], ["O", 0.1367, 0.5632, 0.4748], ["O", 0.1705, 0.3876, 0.2953], ["Si", 0.5235, 0.048, 0.3257], ["Ti", 0.2136, 0.2131, 0.4393], ["Si", 0.918, 0.0514, 0.571], ["O", 0.7255, 0.8122, 0.4999], ["O", 0.8506, 0.2466, 0.6558], ["O", 0.382, 0.6533, 0.5207], ["Ti", 0.4431, 0.8104, 0.8437], ["O", 0.4759, 0.8153, 0.7807], ["O", 0.6948, 0.3394, 0.2087], ["O", 0.3015, 0.5703, 0.6112], ["O", 0.8833, 0.0941, 0.5171], ["O", 0.8186, 0.6391, 0.3394], ["O", 0.913, 0.8468, 0.7423], ["O", 0.0477, 0.5035, 0.3716], ["O", 0.3504, 0.0826, 0.5556], ["Si", 0.3852, 0.2434, 0.5461], ["O", 0.7656, 0.4193, 0.6153], ["Ti", 0.301, 0.9683, 0.3963], ["O", 0.3638, 0.9246, 0.8467], ["O", 0.3628, 0.0344, 0.6553], ["O", 0.7012, 0.6096, 0.7136], ["H", 0.7942, 0.8248, 0.1922], ["H", 0.703, 0.2575, 0.2012], ["H", 0.7616, 0.0388, 0.2169], ["H", 0.1682, 0.8215, 0.2481], ["H", 0.5051, 0.5415, 0.911], ["H", 0.7909, 0.502, 0.9151], ["H", 0.1559, 0.8272, 0.9056], ["H", 0.2564, 0.5617, 0.8345]]}, "structure_after_r2scan": {"lattice_angstrom": [[10.97, 0.0, 0.0], [-5.485, 9.5, 0.0], [0.0, 0.0, 27.129]], "sites_fractional": [["W", 0.2302, 0.6741, 0.0555], ["S", 0.897, 0.3411, 0.9973], ["S", 0.8969, 0.3413, 0.1132], ["W", 0.396, 0.0068, 0.0551], ["S", 0.0643, 0.6743, 0.9974], ["S", 0.0635, 0.6743, 0.1133], ["W", 0.2299, 0.174, 0.0552], ["S", 0.8966, 0.8406, 0.9973], ["S", 0.8976, 0.8409, 0.1128], ["W", 0.3964, 0.5074, 0.0555], ["S", 0.0634, 0.1744, 0.9973], ["S", 0.0635, 0.1741, 0.1131], ["W", 0.5633, 0.8413, 0.0554], ["S", 0.2303, 0.5077, 0.9975], ["S", 0.2299, 0.5074, 0.1134], ["W", 0.563, 0.3406, 0.0555], ["S", 0.2302, 0.0075, 0.9972], ["S", 0.2299, 0.0075, 0.1131], ["W", 0.7297, 0.6745, 0.0553], ["S", 0.3967, 0.3411, 0.9975], ["S", 0.3961, 0.3403, 0.1133], ["W", 0.897, 0.0077, 0.0551], ["S", 0.5629, 0.675, 0.9979], ["S", 0.5627, 0.6742, 0.1129], ["W", 0.7304, 0.1746, 0.0552], ["S", 0.3964, 0.8403, 0.9973], ["S", 0.3968, 0.841, 0.1134], ["W", 0.897, 0.5077, 0.0552], ["S", 0.5632, 0.1741, 0.9974], ["S", 0.5625, 0.1729, 0.1127], ["W", 0.0639, 0.8409, 0.0551], ["S", 0.729, 0.5071, 0.9979], ["S", 0.7307, 0.508, 0.1129], ["W", 0.0634, 0.3409, 0.0553], ["S", 0.7301, 0.0077, 0.9974], ["S", 0.7305, 0.008, 0.1128], ["O", 0.3578, 0.6491, 0.3426], ["O", 0.8308, 0.2696, 0.5493], ["O", 0.5995, 0.1537, 0.5998], ["O", 0.8173, 0.8313, 0.3993], ["Ti", 0.526, 0.9412, 0.4434], ["Ti", 0.926, 0.752, 0.392], ["O", 0.1116, 0.0094, 0.8054], ["O", 0.1757, 0.4063, 0.5343], ["Ti", 0.5034, 0.8431, 0.7092], ["O", 0.5871, 0.5329, 0.2118], ["Ti", 0.3872, 0.7369, 0.2835], ["O", 0.7933, 0.7435, 0.6326], ["Si", 0.7635, 0.2768, 0.6013], ["Ti", 0.1935, 0.8943, 0.8111], ["Ti", 0.2521, 0.081, 0.2766], ["O", 0.7855, 0.1407, 0.2241], ["Ti", 0.995, 0.2977, 0.7191], ["O", 0.5927, 0.0195, 0.6846], ["Ti", 0.9754, 0.5148, 0.4378], ["O", 0.3335, 0.8815, 0.4462], ["O", 0.4128, 0.8509, 0.5902], ["O", 0.8752, 0.5337, 0.8962], ["Ti", 0.4318, 0.6102, 0.3986], ["O", 0.5702, 0.5576, 0.8934], ["O", 0.1434, 0.1336, 0.3096], ["Ti", 0.1072, 0.515, 0.3165], ["O", 0.1144, 0.8515, 0.3723], ["O", 0.0753, 0.2457, 0.7675], ["O", 0.6628, 0.8413, 0.6835], ["O", 0.9342, 0.9184, 0.5588], ["Ti", 0.4222, 0.0205, 0.6029], ["O", 0.9017, 0.0944, 0.7068], ["O", 0.8176, 0.5688, 0.794], ["Ti", 0.8271, 0.2248, 0.2845], ["O", 0.0876, 0.871, 0.6644], ["O", 0.5492, 0.5474, 0.3782], ["O", 0.9148, 0.1555, 0.3221], ["Ti", 0.2613, 0.5746, 0.6843], ["O", 0.5916, 0.0675, 0.4944], ["O", 0.249, 0.923, 0.7468], ["O", 0.1794, 0.103, 0.7111], ["Ti", 0.7834, 0.1802, 0.4886], ["O", 0.3761, 0.2172, 0.2362], ["O", 0.6609, 0.1947, 0.3127], ["Ti", 0.7485, 0.7727, 0.5612], ["O", 0.3027, 0.6284, 0.8323], ["O", 0.7687, 0.9908, 0.5943], ["O", 0.5866, 0.6548, 0.7998], ["O", 0.4527, 0.671, 0.2354], ["O", 0.8441, 0.3325, 0.4483], ["O", 0.7288, 0.6028, 0.5477], ["O", 0.5591, 0.7121, 0.5934], ["O", 0.5041, 0.9272, 0.2884], ["O", 0.5222, 0.7753, 0.428], ["Si", 0.6279, 0.6952, 0.8579], ["Si", 0.2427, 0.5334, 0.4948], ["Ti", 0.5976, 0.641, 0.6601], ["O", 0.0677, 0.6969, 0.8057], ["O", 0.502, 0.0103, 0.3813], ["O", 0.3011, 0.1152, 0.415], ["Ti", 0.9706, 0.5405, 0.7542], ["Ti", 0.7474, 0.6795, 0.7709], ["Si", 0.0795, 0.2193, 0.3391], ["O", 0.0312, 0.1816, 0.5957], ["Si", 0.6464, 0.4605, 0.5803], ["O", 0.1319, 0.5252, 0.7384], ["O", 0.3029, 0.4989, 0.4447], ["O", 0.1531, 0.9188, 0.2436], ["Si", 0.6524, 0.5677, 0.3321], ["Ti", 0.0438, 0.0673, 0.7548], ["O", 0.0966, 0.2095, 0.3978], ["O", 0.5788, 0.8058, 0.8738], ["O", 0.3681, 0.0525, 0.32], ["O", 0.4371, 0.6102, 0.6992], ["O", 0.0233, 0.9752, 0.4566], ["O", 0.5904, 0.4185, 0.3024], ["O", 0.3206, 0.7607, 0.6864], ["O", 0.2037, 0.6758, 0.2754], ["O", 0.7431, 0.0376, 0.4337], ["O", 0.1306, 0.3769, 0.6662], ["O", 0.2755, 0.233, 0.5002], ["Ti", 0.92, 0.6725, 0.8536], ["O", 0.7993, 0.7494, 0.8522], ["Ti", 0.7579, 0.0396, 0.6607], ["O", 0.7172, 0.8223, 0.2105], ["O", 0.6466, 0.6807, 0.2942], ["O", 0.9403, 0.6049, 0.6987], ["O", 0.31, 0.2994, 0.5941], ["Si", 0.2246, 0.9862, 0.6957], ["Ti", 0.1834, 0.3554, 0.5979], ["O", 0.9151, 0.6409, 0.443], ["Ti", 0.5567, 0.3669, 0.2388], ["Si", 0.6026, 0.6747, 0.2365], ["O", 0.9477, 0.4105, 0.2808], ["O", 0.5301, 0.3395, 0.5448], ["Ti", 0.9093, 0.7506, 0.6816], ["Si", 0.4112, 0.7068, 0.5788], ["O", 0.5664, 0.4862, 0.6267], ["Ti", 0.8277, 0.9363, 0.4537], ["O", 0.8777, 0.3503, 0.7497], ["O", 0.0778, 0.8364, 0.8806], ["O", 0.1209, 0.5679, 0.4793], ["O", 0.1631, 0.3834, 0.3215], ["Si", 0.5187, 0.0527, 0.3234], ["Ti", 0.1698, 0.143, 0.4458], ["Si", 0.9176, 0.0569, 0.563], ["O", 0.7108, 0.8187, 0.5003], ["O", 0.835, 0.2432, 0.6481], ["O", 0.3739, 0.6685, 0.5213], ["Ti", 0.4365, 0.8101, 0.8351], ["O", 0.5096, 0.8645, 0.7756], ["O", 0.6827, 0.3261, 0.2136], ["O", 0.2908, 0.5752, 0.6122], ["O", 0.9055, 0.1026, 0.5062], ["O", 0.8148, 0.6214, 0.3462], ["O", 0.9024, 0.8447, 0.7414], ["O", 0.0472, 0.5367, 0.3753], ["O", 0.3323, 0.0773, 0.5605], ["Si", 0.3604, 0.2345, 0.5489], ["O", 0.7614, 0.4238, 0.6033], ["Ti", 0.2938, 0.9595, 0.3944], ["O", 0.3466, 0.9125, 0.8452], ["O", 0.3607, 0.0489, 0.6615], ["O", 0.6957, 0.6074, 0.711], ["H", 0.8029, 0.8298, 0.198], ["H", 0.6956, 0.2482, 0.2039], ["H", 0.7597, 0.0434, 0.2185], ["H", 0.147, 0.8292, 0.251], ["H", 0.4716, 0.5086, 0.9017], ["H", 0.7819, 0.4779, 0.9103], ["H", 0.1344, 0.826, 0.9057], ["H", 0.2465, 0.5756, 0.8041]]}, "definitions": "The barrier for holes is the channel's valence edge less the insulator's, and that for electrons is the insulator's conduction edge less the channel's. By our own rule, the glass's valence edge passes over one filled level for every 20 anions, which in oxides usually puts it 0.2 to 0.7 eV under the highest, and with nitrogen can put it further. Its conduction edge passes over up to as many empty levels that are spread over fewer than ten atoms.", "run_times": ["r²SCAN and HSE06 on the channel in our DFT code, 2 runs (3 to 12 atoms): 22 to 28 s each on 16 vCPUs (AMD EPYC, Intel Xeon).", "melt, quench and vibrations of the glass with PET-MAD, 6 runs (108 atoms): 1,566 to 6,342 s each on 4 vCPUs (AMD EPYC, Intel Xeon).", "r²SCAN relaxation of the glass in our DFT code, 6 runs (108 atoms): 240 to 844 s each on 16 vCPUs (AMD EPYC, Intel Xeon).", "levels of the glass in our DFT code, once with HSE06 and twice with dielectric-dependent PBE0, 6 runs (108 atoms): 323 to 597 s each on 16 vCPUs (AMD EPYC, Intel Xeon).", "melt and quench of the film with PET-MAD, 16 runs (132 atoms): 2,001 to 2,601 s each on 4 vCPUs (AMD EPYC).", "relaxation of the sheet on the film with PET-MAD and D3, 16 runs (168 atoms): 428 to 1,498 s each on 4 vCPUs (AMD EPYC).", "r²SCAN+rVV10 relaxation of the stack in our DFT code, 16 runs (168 atoms): 64 to 154 s each on 16 vCPUs (AMD EPYC, Intel Xeon)."]}